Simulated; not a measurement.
{"material": "amorphous Y₀.₈Sr₀.₂O₁.₄ on Si", "family": "amorphous insulators on silicon, germanium and other cubic channels", "design": {"channel": "Si", "host": "Y", "guest": "Sr", "share": 0.2, "nitrogen": 0}, "what": "one cell of amorphous Y₀.₈Sr₀.₂O₁.₄", "formula": "Sr8Y32O56", "method": "Quenched from the melt with the learned potential PET-MAD, which also gave the vibrations, and relaxed with its cell in r²SCAN (our DFT code). The gap with vibrations is from one snapshot, so its difference from the gap at rest is noisy. A gap is at Γ. It passes over one filled level for every 20 anions, and up to as many empty ones that are spread over fewer than ten atoms. The optical permittivity is from r²SCAN in VASP.", "check_against_measurements": {"summary": "This method failed its check, against internal photoemission from one group on 12 channels and photoemission from seven groups on silicon. Between channels, a change in the insulator's conduction edge over the channel's valence edge was 0.68 eV off (root mean square), where 0.5 was allowed and predicting no change gives 0.70. A change of insulator was 0.69 eV off for electrons, against 0.64, and 0.87 for holes, against 0.92. Without silica, both were about twice as far off as predicting no change. Against internal photoemission, the conduction edges of insulators other than silica lay 0.5 eV too low on silicon, on average, and 0.5 eV too high on germanium. Barriers for holes were 0.7 eV too high on average, and Al₂O₃'s and HfO₂'s on silicon 0.9 to 2.3 eV too high. Nine of the alloy channels weren't compared, SiGe among them. The channel's gap, which the barrier for electrons subtracts, is unchecked, as are the density, the permittivity and the bonds.", "properties": {}}, "caveats": ["By our own rule, a cell is partly crystallised if its cations' strongest Bragg peak is over half a perfect crystal's. Glassy ones have 0.15 to 0.4 of it, and some lie between.", "The hybrid's gaps of these glasses can miss those of real films by about 2 eV either way. Silica's is 9.9 eV against a measured 8.9 (Afanas'ev and Stesmans, 2000)."], "quench_ps": 13.8, "partly_crystallised": false, "density_g_cm3": 4.697, "optical_permittivity_zz": 3.519, "gap_ev": {"r2scan": 3.712, "hse06": 4.679, "dielectric_dependent_pbe0": 5.711, "dielectric_dependent_pbe0_with_vibrations": 5.297}, "cations": {"Sr": {"anions_around": 5.75, "median_bond_angstrom": 2.568}, "Y": {"anions_around": 5.938, "median_bond_angstrom": 2.268}}, "largest_force_left_ev_angstrom": 0.05, "structure_from_learned_potential": {"lattice_angstrom": [[11.623, 0.0, 0.0], [0.0, 11.623, 0.0], [0.0, 0.0, 11.623]], "sites_fractional": [["Y", 0.6298, 0.9841, 0.4186], ["Y", 0.9952, 0.2705, 0.6108], ["O", 0.8793, 0.2567, 0.2092], ["Sr", 0.0725, 0.8918, 0.1402], ["O", 0.5073, 0.5792, 0.9299], ["O", 0.7481, 0.6617, 0.7616], ["O", 0.8298, 0.4484, 0.3681], ["Y", 0.2, 0.6717, 0.3451], ["O", 0.6717, 0.9104, 0.7345], ["Y", 0.8018, 0.3134, 0.8022], ["O", 0.7864, 0.9259, 0.5169], ["O", 0.6054, 0.0901, 0.5742], ["Y", 0.2909, 0.261, 0.7525], ["Y", 0.6848, 0.5488, 0.8958], ["O", 0.4501, 0.1673, 0.7565], ["O", 0.7167, 0.1088, 0.3094], ["O", 0.8937, 0.7437, 0.2103], ["O", 0.7995, 0.2537, 0.6087], ["O", 0.6366, 0.3624, 0.4821], ["Y", 0.9897, 0.6286, 0.0806], ["Sr", 0.1075, 0.9459, 0.6127], ["O", 0.6754, 0.8126, 0.9842], ["Y", 0.5354, 0.4537, 0.3559], ["O", 0.4086, 0.3604, 0.6123], ["Y", 0.1392, 0.7562, 0.8488], ["O", 0.9406, 0.4715, 0.649], ["Y", 0.3117, 0.2027, 0.2351], ["O", 0.9714, 0.2542, 0.4284], ["O", 0.0002, 0.0838, 0.0539], ["Y", 0.7781, 0.2663, 0.3957], ["Sr", 0.0623, 0.289, 0.0418], ["Y", 0.1119, 0.4673, 0.7806], ["Y", 0.6695, 0.9974, 0.9126], ["Y", 0.5709, 0.1694, 0.2042], ["O", 0.1428, 0.281, 0.2422], ["O", 0.6754, 0.1085, 0.0633], ["O", 0.636, 0.3382, 0.2394], ["Y", 0.4904, 0.7709, 0.8988], ["O", 0.1679, 0.3416, 0.6315], ["O", 0.321, 0.9416, 0.5988], ["O", 0.3849, 0.3368, 0.3424], ["Y", 0.0646, 0.1206, 0.3265], ["Y", 0.8811, 0.8201, 0.3835], ["Y", 0.0288, 0.0784, 0.8629], ["O", 0.987, 0.3016, 0.8306], ["O", 0.853, 0.9883, 0.8528], ["O", 0.4192, 0.1929, 0.0858], ["Y", 0.5764, 0.2653, 0.6343], ["O", 0.1528, 0.944, 0.8333], ["O", 0.1805, 0.6272, 0.6906], ["O", 0.1942, 0.18, 0.8938], ["O", 0.368, 0.5729, 0.4256], ["O", 0.6897, 0.1655, 0.8039], ["Y", 0.7125, 0.7261, 0.1534], ["Y", 0.4853, 0.983, 0.6854], ["Y", 0.517, 0.7207, 0.3731], ["O", 0.9915, 0.779, 0.7163], ["O", 0.4886, 0.7381, 0.7201], ["O", 0.4604, 0.0756, 0.3284], ["O", 0.5292, 0.8545, 0.5132], ["O", 0.5839, 0.6046, 0.2369], ["Sr", 0.3393, 0.7395, 0.585], ["Y", 0.3181, 0.9792, 0.4054], ["Y", 0.7835, 0.4175, 0.1466], ["Y", 0.0106, 0.4073, 0.3183], ["Y", 0.0125, 0.6449, 0.582], ["O", 0.3092, 0.7609, 0.9437], ["O", 0.9739, 0.4548, 0.1423], ["O", 0.9444, 0.9805, 0.2844], ["O", 0.9916, 0.7862, 0.969], ["O", 0.07, 0.7753, 0.4488], ["O", 0.3376, 0.7991, 0.3641], ["O", 0.7927, 0.5884, 0.0475], ["O", 0.6018, 0.6069, 0.5059], ["O", 0.1037, 0.572, 0.9323], ["Y", 0.7876, 0.0515, 0.6635], ["Sr", 0.2999, 0.5688, 0.0175], ["Sr", 0.5451, 0.2615, 0.9325], ["Y", 0.2809, 0.4111, 0.4825], ["O", 0.2182, 0.0335, 0.2327], ["O", 0.1715, 0.0833, 0.4651], ["O", 0.8364, 0.678, 0.5155], ["O", 0.6484, 0.4213, 0.742], ["O", 0.6714, 0.8288, 0.3096], ["O", 0.2929, 0.4244, 0.8435], ["Y", 0.842, 0.0869, 0.1575], ["Sr", 0.3077, 0.024, 0.9646], ["O", 0.7283, 0.3721, 0.9688], ["Sr", 0.4509, 0.525, 0.7283], ["Y", 0.8534, 0.8008, 0.8435], ["Y", 0.672, 0.7622, 0.6138], ["Y", 0.7613, 0.5027, 0.5494], ["O", 0.4846, 0.9608, 0.8813], ["O", 0.979, 0.0949, 0.6746], ["O", 0.1197, 0.5168, 0.4277], ["O", 0.1564, 0.67, 0.1696]]}, "structure_after_r2scan": {"lattice_angstrom": [[11.542, -0.086, 0.135], [-0.086, 11.807, -0.03], [0.135, -0.03, 11.524]], "sites_fractional": [["Y", 0.6316, 0.9815, 0.4187], ["Y", 0.9952, 0.2684, 0.6102], ["O", 0.8801, 0.257, 0.206], ["Sr", 0.0699, 0.8908, 0.138], ["O", 0.507, 0.5831, 0.9303], ["O", 0.7423, 0.6633, 0.7651], ["O", 0.8348, 0.4481, 0.3688], ["Y", 0.2037, 0.6712, 0.3421], ["O", 0.6681, 0.9111, 0.7364], ["Y", 0.8001, 0.3121, 0.8041], ["O", 0.7865, 0.9248, 0.5176], ["O", 0.606, 0.0888, 0.5749], ["Y", 0.2895, 0.2654, 0.7508], ["Y", 0.6843, 0.5461, 0.8986], ["O", 0.4461, 0.1678, 0.7573], ["O", 0.7165, 0.1115, 0.3128], ["O", 0.8965, 0.7443, 0.2092], ["O", 0.799, 0.2512, 0.6102], ["O", 0.6396, 0.3647, 0.4861], ["Y", 0.9908, 0.6275, 0.0803], ["Sr", 0.105, 0.9459, 0.611], ["O", 0.6761, 0.8154, 0.9875], ["Y", 0.5381, 0.4544, 0.361], ["O", 0.4105, 0.3622, 0.6109], ["Y", 0.1382, 0.7558, 0.8459], ["O", 0.9396, 0.4744, 0.648], ["Y", 0.3121, 0.202, 0.2414], ["O", 0.9727, 0.2541, 0.4262], ["O", 0.002, 0.0823, 0.0547], ["Y", 0.7794, 0.2682, 0.397], ["Sr", 0.0636, 0.2866, 0.0393], ["Y", 0.1077, 0.469, 0.7768], ["Y", 0.6666, 0.997, 0.9157], ["Y", 0.572, 0.1717, 0.2086], ["O", 0.1439, 0.2782, 0.2385], ["O", 0.6754, 0.1069, 0.0671], ["O", 0.6386, 0.3384, 0.2446], ["Y", 0.4909, 0.7715, 0.8984], ["O", 0.167, 0.3431, 0.6299], ["O", 0.3193, 0.9416, 0.5956], ["O", 0.3844, 0.3401, 0.3438], ["Y", 0.0635, 0.1192, 0.3236], ["Y", 0.8817, 0.8194, 0.3836], ["Y", 0.0285, 0.0752, 0.8622], ["O", 0.9858, 0.3045, 0.8277], ["O", 0.8515, 0.9862, 0.8536], ["O", 0.4202, 0.1938, 0.0899], ["Y", 0.5762, 0.2633, 0.635], ["O", 0.1513, 0.9431, 0.8347], ["O", 0.1787, 0.6272, 0.6858], ["O", 0.1917, 0.1801, 0.8912], ["O", 0.3708, 0.5754, 0.4273], ["O", 0.6882, 0.163, 0.8071], ["Y", 0.7157, 0.7255, 0.1532], ["Y", 0.4827, 0.9836, 0.6861], ["Y", 0.5191, 0.718, 0.3755], ["O", 0.9911, 0.7793, 0.7145], ["O", 0.4871, 0.7375, 0.7191], ["O", 0.4598, 0.0746, 0.331], ["O", 0.5305, 0.8522, 0.515], ["O", 0.59, 0.6022, 0.2414], ["Sr", 0.3382, 0.7424, 0.5864], ["Y", 0.3148, 0.9751, 0.4], ["Y", 0.786, 0.4181, 0.1482], ["Y", 0.0153, 0.4055, 0.3156], ["Y", 0.0129, 0.6465, 0.58], ["O", 0.3076, 0.7573, 0.9377], ["O", 0.9783, 0.4542, 0.1397], ["O", 0.9418, 0.9804, 0.2843], ["O", 0.9894, 0.7842, 0.969], ["O", 0.0744, 0.7756, 0.4456], ["O", 0.3427, 0.7977, 0.3595], ["O", 0.7944, 0.587, 0.0482], ["O", 0.6014, 0.6058, 0.5102], ["O", 0.1011, 0.5768, 0.927], ["Y", 0.7863, 0.0511, 0.6643], ["Sr", 0.2962, 0.5684, 0.0119], ["Sr", 0.5429, 0.2606, 0.9329], ["Y", 0.2808, 0.4168, 0.4844], ["O", 0.2187, 0.0322, 0.2292], ["O", 0.1708, 0.0835, 0.4614], ["O", 0.8366, 0.6794, 0.5152], ["O", 0.6459, 0.4171, 0.747], ["O", 0.6755, 0.8274, 0.3106], ["O", 0.2886, 0.4258, 0.8425], ["Y", 0.841, 0.0869, 0.1585], ["Sr", 0.3044, 0.0292, 0.9657], ["O", 0.7262, 0.3716, 0.972], ["Sr", 0.4574, 0.5271, 0.7239], ["Y", 0.8511, 0.8012, 0.8462], ["Y", 0.6713, 0.7631, 0.6157], ["Y", 0.7632, 0.5053, 0.5494], ["O", 0.4814, 0.96, 0.8833], ["O", 0.9793, 0.0956, 0.6738], ["O", 0.122, 0.518, 0.4242], ["O", 0.1579, 0.6684, 0.1674]]}, "run_times": ["r²SCAN and HSE06 on the channel's crystal in our DFT code (8 atoms): 26 s on 16 vCPUs (Intel Xeon).", "melt, quench and vibrations of the glass with PET-MAD, 6 runs (96 atoms): 1,679 to 1,989 s each on 4 vCPUs (AMD EPYC).", "r²SCAN relaxation of the glass in our DFT code, 6 runs (96 atoms): 78 to 909 s each on 16 vCPUs (AMD EPYC, Intel Xeon).", "levels of the glass in our DFT code, once with HSE06 and twice with dielectric-dependent PBE0, 6 runs (96 atoms): 176 to 402 s each on 16 vCPUs (AMD EPYC).", "melt and quench of the insulator on the channel with PET-MAD, 10 runs (212 atoms): 587 to 1,055 s each on 16 vCPUs (AMD EPYC, Intel Xeon).", "r²SCAN relaxation of the stack in our DFT code, 10 runs (212 atoms): 117 to 245 s each on 16 vCPUs (AMD EPYC, Intel Xeon)."]}